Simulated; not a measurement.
{"property": "formation energy and charge levels of a defect in a 2D semiconductor or insulator", "host": "monolayer MoSi₂N₄ (MoSi₂N₄ type (α₁))", "formula": "MoSi2N4", "defect": "Cl on an inner site of N", "symbol": "Cl_N(inner)", "series": ["Atoms on an inner site of N, in monolayer MoSi₂N₄, with what is put in changing", "Monolayers with Cl on the site of an anion, with the host changing"], "method": "Plane-wave PAW DFT in our DFT code, on a free-standing monolayer that repeats only in its plane, with no symmetry and no vibrations. r²SCAN+rVV10 made 68 rough relaxations in a cell of 112 sites at one k-point, from different sites, remade bonds, random moves and net spins, and from the lowest neutral shapes among 120 relaxations in the learned potential PET-MAD and in another. r²SCAN+rVV10 relaxed the lowest few at each charge in the main cell of 252 sites at Γ, and HSE06, which has no dispersion here, relaxed the lowest few of those, and each charge's shape at the next. r²SCAN+rVV10 also tried HSE06's lowest. rev-vdW-DF2 relaxed only r²SCAN+rVV10's lowest, or failing that HSE06's. Each of these three functionals has its own lattice, which is held. Forces were brought under 0.025 eV/Å. The charges from −2 to +2 were tried. The screened hybrid is a single point on HSE06's structure. It is r²SCAN with a share of exact exchange that follows the sheet's calculated screening, from 10% at short range to 100% at long range. Spin–orbit coupling is only in the values that name it, which are single points with any moment along the normal. Each listed charge's lowest state in the main cell was tested by our DFT code's search for lower electronic states. A charged cell is corrected to a lone defect by our own form of the dielectric-slab correction (after Komsa and others, Phys. Rev. X 4, 031044), with r²SCAN+rVV10's static polarisabilities and the far atoms' potentials.", "lab_check_and_known_error": "This kind missed its lab check for levels, sites and ionisation energies, and passed it for the type of doping. The levels were measured by tunnelling in Mo and W dichalcogenides on substrates, while these sheets are free, and are themselves uncertain by 0.1 to 0.35 eV. With spin–orbit shifts added, HSE06's one-electron levels missed 21 measured depths by 0.30 eV on average (14% of the gap, against a mark of 10%), mostly by being shallower, and ordered 87% of clearly different pairs rightly. Its charge transition levels missed 12 by 0.29 eV (15%), the screened hybrid's by 0.27 (14%), and both ordered only 55% rightly. HSE06 had the measured type of doping in 24 of 26 cases, and the site, shape or spin in 10 of 14, some of them measured on thicker crystals, and two hosts' ionisation energies missed by 3% on average. Before doubtful measurements were set aside those were 25 of 29, 10 of 15 and, for three hosts, 6%. No formation energy was checked against a measurement. In r²SCAN+rVV10, and mostly in Mo and W dichalcogenides, a cell about twice as large moved formation energies and levels by 0.02 eV on average (under 1% of the mean energy or gap), though a shallow carrier's can move by 0.2. In that functional VASP repeated 49 formation energies to 0.02 eV on average (0.7% of their mean size), and 99 levels to under 0.01 eV (0.3% of the gap). In 59 cases from across this kind, a search with three times the starts found an HSE06 state that was over 0.1 eV lower (4% of a typical gap) at 10 of 195 charges, by up to 0.85 eV, though at none in a Mo or W dichalcogenide.", "definitions": "A defect counts as named while its guests stay near their sites and no other atom leaves its own by most of a bond. Other defects of the same atoms, such as swaps, weren't searched in full. Charge transition levels are thermodynamic, between the lowest shapes and spins found at each charge, and include the weakly screened energy of charging a sheet in vacuum. Of the band gaps, only the screened hybrid's and G₀W₀'s have that energy too, so a level just beyond another method's edge (a negative depth) can be inside a free sheet's gap. The screened hybrid's depths can be a few tenths of an eV too large, as its gap is mostly wider than G₀W₀'s and lacks spin–orbit coupling. A substrate or a dielectric would narrow the gap, and make donors and acceptors shallower. A carrier spreads over the cell if its mean weight on the outer half of the atoms is over 60% of that on all. A charge that is only such a carrier isn't counted, and a method that doesn't hold a charge has no value for its levels. A defect that is positive at mid-gap acts as a donor, and one that is negative as an acceptor, while a neutral one may still be a deep trap. There two charges are given where a level lies within 0.1 eV, and a neutral defect's spread carrier counts as given up. The screening length is 2π times the in-plane polarisability. One-electron levels are Kohn–Sham eigenvalues above that method's valence band, aligned by the far atoms with no charge correction. They're among the ten bands on either side of the last filled one, less those that spread over the cell. Without spin or spin–orbit coupling each holds two electrons. HSE06's solid reservoirs have r²SCAN+rVV10's cells, which are scaled to its own minimum unless they hold layers, chains or molecules. In a limit that is rich in one of the host's elements, the monolayer sets the other's, and no further compound is considered. A method in which the monolayer is unstable against its elements has no such limits. Heights count from the bent sheet, and nearest atoms are in Å from the defect's middle, with z along the normal. Moments are Hirshfeld's. A small v is a vacancy.", "notes": ["In HSE06 the level to the charge +2 lies well inside the valence band, and isn't listed.", "At the charge -1, r²SCAN+rVV10 didn't hold a further electron at the defect.", "At the charge -2, r²SCAN+rVV10 didn't hold a further electron at the defect."], "host_values": {"lattice_constants_Å": {"HSE06": [2.883], "r²SCAN+rVV10": [2.89], "rev-vdW-DF2": [2.903]}, "bonds_in_HSE06_Å": {"Si–N": [1.73, 1.74], "Mo–N": [2.07]}, "band_gap_eV": {"HSE06": 2.28, "screened hybrid": 2.85, "r²SCAN+rVV10": 1.9, "rev-vdW-DF2": 1.77, "r²SCAN+rVV10 with spin–orbit coupling": 1.9, "G₀W₀ from r²SCAN, on HSE06's structure": 2.65}, "valence_band_from_the_vacuum_eV": {"HSE06": -5.79, "screened hybrid": -6.03, "r²SCAN+rVV10": -5.47, "rev-vdW-DF2": -5.58, "r²SCAN+rVV10 with spin–orbit coupling": -5.47}, "static_screening_length_in_r²SCAN+rVV10_Å": 49.4, "formation_energy_eV_per_formula_unit": {"HSE06": -7.01, "r²SCAN+rVV10": -7.9, "rev-vdW-DF2": -7.17}}, "formation_energy_when_neutral_eV": {"from Cl₂ gas and N₂ gas": {"HSE06": 4.07, "r²SCAN+rVV10": 3.89, "rev-vdW-DF2": 3.4}}, "charge_with_the_Fermi_level_at_mid_gap": {"HSE06": "0", "screened hybrid": "0", "r²SCAN+rVV10": "0", "rev-vdW-DF2": "0"}, "charges_stable_within_the_gap": {"HSE06": [1, 0], "screened hybrid": [1, 0]}, "charge_transition_levels": [{"transition": "(+1/0)", "from_the_vacuum_eV": {"HSE06": -4.96, "screened hybrid": -4.84, "r²SCAN+rVV10": -4.9, "rev-vdW-DF2": -5.39, "r²SCAN+rVV10 with spin–orbit coupling": -4.9}, "above_the_valence_band_eV": {"HSE06": 0.84, "screened hybrid": 1.18, "r²SCAN+rVV10": 0.57, "rev-vdW-DF2": 0.19, "r²SCAN+rVV10 with spin–orbit coupling": 0.57}, "below_the_conduction_band_eV": {"HSE06": 1.44, "screened hybrid": 1.67, "r²SCAN+rVV10": 1.33, "rev-vdW-DF2": 1.58, "r²SCAN+rVV10 with spin–orbit coupling": 1.33}}], "agreement_of_the_methods": "HSE06, r²SCAN+rVV10 and rev-vdW-DF2 agree on the sign of the formation energy from the elements, and span 0.67 eV, or 16% of the largest. HSE06, screened hybrid, r²SCAN+rVV10 and rev-vdW-DF2 agree on its charge at mid-gap. From the vacuum, the 4 functionals' (+1/0) levels span 0.55 eV, or 24% of HSE06's gap.", "states": [{"charge": 1, "method": "HSE06", "net_spin_μB": 1, "structure": "One Si lies 1.23 Å outwards from a site of Si, with 3 N at 1.79 Å. One Cl lies 0.24 Å outwards from a site of N, with 3 Mo at 2.30 Å. From it, that site's other neighbours are 1 N at 2.72 Å. Those two sites are 1.74 Å apart, one above the other.", "largest_moments_μB": ["Si 0.67", "N 0.07", "N 0.07", "N 0.07"], "Bader_charges_e": ["Si +2.37", "Cl -0.54"], "one_electron_levels_in_the_gap_eV": {"HSE06": ["2.24: down, empty, 64% on Si, 30% on N, 6% on Mo"], "r²SCAN+rVV10 with spin–orbit coupling": ["1.83: empty"]}, "charge_correction_eV": 1.13, "nearest_atoms": ["Si 0.00 0.00 4.21", "Cl 0.00 0.00 1.48", "N 1.46 -0.84 3.59", "N 0.00 1.68 3.59", "N -1.46 -0.84 3.59", "Mo 0.00 -1.72 -0.04", "Mo -1.49 0.86 -0.04", "Mo 1.49 0.86 -0.04", "N 0.00 0.00 -1.24", "Si -1.43 2.49 3.00", "Si 1.44 -2.49 3.00", "Si 2.87 0.00 3.00", "Si 1.43 2.49 3.00", "Si -2.87 0.00 3.00", "Si -1.44 -2.49 3.00", "N -1.44 2.49 1.24", "N 1.44 -2.49 1.24", "N 2.88 0.00 1.24", "N 1.44 2.49 1.24", "N -2.88 0.00 1.24", "N -1.44 -2.49 1.24"], "next_states_found": [{"higher_by_eV": {"HSE06": 1.33}, "net_spin_μB": 1, "structure": "One Cl lies 0.22 Å outwards from a site of N, with 1 Si at 2.17 Å and 3 Mo at 2.30 (×2) and 2.39 Å. From it, that site's other neighbours are 1 N at 2.73 Å."}]}, {"charge": 0, "method": "HSE06", "net_spin_μB": 0, "structure": "One Si lies 1.57 Å outwards from a site of Si, with 3 N at 1.96 Å. One Cl lies 0.28 Å outwards from a site of N, with 3 Mo at 2.31 Å. From it, that site's other neighbours are 1 N at 2.75 Å. Those two sites are 1.74 Å apart, one above the other.", "Bader_charges_e": ["Si +1.64", "Cl -0.50"], "one_electron_levels_in_the_gap_eV": {"HSE06": ["0.31: filled, 60% on Si, 32% on N, 7% on Mo"], "r²SCAN+rVV10 with spin–orbit coupling": ["0.38 (×2): filled"]}, "nearest_atoms": ["Si 0.00 0.00 4.55", "Cl 0.00 0.00 1.53", "N 1.48 -0.85 3.60", "N -1.48 -0.85 3.60", "N 0.00 1.71 3.60", "Mo 0.00 -1.72 -0.02", "Mo -1.49 0.86 -0.02", "Mo 1.49 0.86 -0.02", "N 0.00 0.00 -1.22", "Si -1.41 2.48 3.02", "Si 1.44 -2.46 3.02", "Si 2.85 -0.02 3.02", "Si 1.41 2.48 3.02", "Si -2.85 -0.01 3.02", "Si -1.44 -2.46 3.02", "N -1.44 2.50 1.24", "N 1.44 -2.50 1.24", "N 2.89 0.00 1.24", "N 1.44 2.50 1.24", "N -2.89 0.00 1.24", "N -1.44 -2.50 1.24"], "next_states_found": [{"higher_by_eV": {"HSE06": 0.93}, "net_spin_μB": 2, "structure": "One Si lies 1.21 Å outwards from a site of Si, with 3 N at 1.79 Å. One Cl lies 0.24 Å outwards from a site of N, with 3 Mo at 2.30 Å. From it, that site's other neighbours are 1 N at 2.71 Å. Those two sites are 1.74 Å apart, one above the other."}]}], "lowest_neutral_shapes_of_the_search": [{"method": "r²SCAN+rVV10, roughly, in the small cell", "above_the_lowest_eV": 0.0, "net_spin_μB": 0, "structure": "One Si lies 1.57 Å outwards from a site of Si, with 3 N at 1.95 Å. One Cl lies 0.28 Å outwards from a site of N, with 3 Mo at 2.32 Å. From it, that site's other neighbours are 1 N at 2.78 Å. Those two sites are 1.74 Å apart, one above the other."}, {"method": "r²SCAN+rVV10, roughly, in the small cell", "above_the_lowest_eV": 2.49, "net_spin_μB": 0, "structure": "One Cl lies 0.27 Å outwards from a site of N, with 1 Si at 2.11 Å and 3 Mo at 2.34 (×2) and 2.46 Å. From it, that site's other neighbours are 1 N at 2.80 Å."}], "run_times": ["r²SCAN+rVV10 single point in our DFT code (112 atoms): 21 s on 4 vCPUs (AMD EPYC).", "r²SCAN+rVV10 rough relaxations of the search, up to eight in turn, in our DFT code, 14 runs (112 atoms): 130 to 5,267 s each on 4 vCPUs (AMD EPYC, Intel Xeon).", "relaxations with a learned potential, and not DFT (112 atoms): 19 s on one shared H100.", "relaxations with the learned potential PET-MAD, and not DFT (112 atoms): 316 s on 16 vCPUs (AMD EPYC).", "r²SCAN+rVV10 single point in our DFT code, 5 runs (252 atoms): 46 to 192 s each on 16 vCPUs (AMD EPYC, Intel Xeon).", "r²SCAN+rVV10 relaxation in our DFT code, 6 runs (252 atoms): 80 to 552 s each on 16 vCPUs (AMD EPYC, Intel Xeon).", "HSE06 single point in our DFT code (252 atoms): 15 s on one H200.", "HSE06 relaxation in our DFT code, 7 runs (252 atoms): 18 to 41 s each on one H100.", "HSE06 search for a lower electronic state in our DFT code, 3 runs (252 atoms): 50 to 74 s each on one H100.", "r²SCAN+rVV10 search for a lower electronic state in our DFT code, 3 runs (252 atoms): 522 to 1,424 s each on 16 vCPUs (Intel Xeon).", "screened hybrid single point in our DFT code (252 atoms): 31 s on one H200.", "screened hybrid single point with a search for a lower electronic state in our DFT code, 3 runs (252 atoms): 53 to 128 s each on one H100.", "rev-vdW-DF2 single point in our DFT code (252 atoms): 52 s on 16 vCPUs (AMD EPYC).", "rev-vdW-DF2 relaxation with a search for a lower electronic state in our DFT code, 3 runs (252 atoms): 201 to 1,417 s each on 16 vCPUs (AMD EPYC, Intel Xeon).", "r²SCAN+rVV10 spin–orbit single point in our DFT code (252 atoms): 25 s on one H200.", "r²SCAN+rVV10 spin–orbit single point with a search for a lower electronic state in our DFT code, 3 runs (252 atoms): 30 to 48 s each on one H100."]}